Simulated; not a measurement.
{"formula": "C12H11IN2O", "space_group": "P-1", "property": "Bader charges", "method": {"name": "r²SCAN+rVV10, with Bader's analysis of the density", "program": "our DFT code", "known_error": "In our tests on over 100 crystals, our DFT code's and VASP's mean charges of an element differed by 0.01 e in the median, and by about 0.3 e at most, in perchlorates, where our DFT code's match a calculation with all the electrons."}, "notes": ["Sites are numbered by element in the order of the structure's list, and are given only where an element's atoms differ by 0.05 e or more.", "A Bader charge is not an oxidation state: in a salt it's usually smaller, and in an alloy it also counts how the atoms share the space.", "Our own script averages the atoms' charges, and gives any maximum of the density on a bond between two like atoms of a non-metal or metalloid to those atoms.", "The values leave out spin–orbit coupling.", "The remaining notes are on the crystal's structure and ground state.", "In a crystal of molecules, the gap in r²SCAN+rVV10 was typically 35 to 45% narrower than by G₀W₀ in our tests."], "values": {"mean_charges_e": {"C": 0.24, "H": 0.07, "O": -1.26, "N": -1.28, "I": 0.1}, "charges_of_unlike_sites_e": {"C1": 0.0, "C2": 0.44, "C3": -0.02, "C4": -0.04, "C5": 0.63, "C6": 0.04, "C7": 0.33, "C8": -0.26, "C9": -0.01, "C10": 0.0, "C11": -0.03, "C12": 1.87, "H1": 0.04, "H2": 0.11, "H3": 0.04, "H4": 0.05, "H5": 0.1, "H6": 0.04, "H7": 0.1, "H8": 0.04, "H9": 0.11, "H10": 0.06, "H11": 0.09}, "mean_basin_volumes_Å3": {"C": 9.9, "H": 6.4, "O": 16.4, "N": 13.6, "I": 47.0}}, "structure": {"cell": {"a": 7.099, "b": 7.24, "c": 11.892, "alpha": 75.07, "beta": 74.7, "gamma": 76.98}, "sites": [["C", "2i", 0.0326, 0.2499, 0.4146], ["C", "2i", 0.0546, 0.2336, 0.5281], ["C", "2i", 0.1177, 0.7672, 0.3686], ["C", "2i", 0.1754, 0.3009, 0.1944], ["C", "2i", 0.1986, 0.2695, 0.3196], ["C", "2i", 0.2526, 0.0319, 0.7433], ["C", "2i", 0.2749, 0.2046, 0.6607], ["C", "2i", 0.2838, 0.0159, 0.8561], ["C", "2i", 0.3345, 0.3552, 0.6875], ["C", "2i", 0.3431, 0.164, 0.8856], ["C", "2i", 0.3705, 0.3332, 0.7998], ["C", "2i", 0.4075, 0.2319, 0.4472], ["H", "2i", 0.0426, 0.4062, 0.1795], ["H", "2i", 0.1129, 0.7459, 0.5993], ["H", "2i", 0.1042, 0.9012, 0.3014], ["H", "2i", 0.1271, 0.6497, 0.3241], ["H", "2i", 0.2175, 0.9126, 0.718], ["H", "2i", 0.3071, 0.3472, 0.1317], ["H", "2i", 0.2532, 0.7511, 0.3992], ["H", "2i", 0.1569, 0.1658, 0.1763], ["H", "2i", 0.3558, 0.4871, 0.6209], ["H", "2i", 0.3679, 0.1489, 0.9737], ["H", "2i", 0.4199, 0.4495, 0.8203], ["O", "2i", 0.4276, 0.7895, 0.5314], ["N", "2i", 0.2397, 0.2259, 0.5441], ["N", "2i", 0.3772, 0.2647, 0.335], ["I", "2i", 0.2346, 0.7622, 0.9855]], "relaxed_in": "r²SCAN+rVV10", "starting_structure": "a measured one from the Crystallography Open Database"}, "ground_state": {"method": "r²SCAN+rVV10", "program": "our DFT code", "energy_above_hull_meV_per_atom": 231, "magnetic_order": "none"}, "notes_on_the_results": {"notes": ["The remaining notes are on the crystal's structure and ground state.", "Its volume ends 8% smaller than in the measured structure from which it began. The calculation leaves out thermal and zero-point expansion."]}, "run_times": {"this_property": ["Our DFT code, r²SCAN+rVV10 single point with Bader charges (54 atoms, 90 k-points): 49 s on 16 vCPUs (AMD EPYC)."]}}